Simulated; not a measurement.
{"formula": "Ti4Ni2As3", "space_group": "Amm2", "property": "plasma frequency and Fermi velocity", "method": {"name": "r²SCAN", "program": "The DFT code and BoltzTraP2 26.3.1", "known_error": "In our tests on 28 metals, its plasma frequencies missed the measured ones by 13% in the median and were mostly too high, most of all in the magnets Fe and FeSn, at 1.7 and 2.6 times the measured."}, "notes": ["BoltzTraP2 interpolated the bands from 273 irreducible k-points. The sums over the Fermi surface are at 300 K, without spin–orbit coupling. The plasma frequency is Drude's, unscreened. All electrons are taken to have one mean free path λ, which isn't calculated. Correlations that make electrons heavier are left out."], "values": {"plasma_frequency_eV": 1.85, "rms_fermi_velocity_1e5_m_per_s": 1.77, "resistivity_times_mean_free_path_1e-16_ohm_m2": 27.2, "lowest_plasma_frequency_eV": 1.43, "highest_plasma_frequency_eV": 2.08, "resistivity_times_mean_free_path_along_best_axis_1e-16_ohm_m2": 22.3, "resistivity_times_mean_free_path_along_worst_axis_1e-16_ohm_m2": 43.4}, "structure": {"cell": {"a": 3.554, "b": 11.186, "c": 6.508}, "sites": [["Ti", "2a", 0, 0, 0], ["Ti", "2b", 0.5, 0, 0.3401], ["Ti", "4d", 0, 0.2026, 0.3781], ["Ni", "4e", 0.5, 0.1304, 0.7108], ["As", "2a", 0, 0, 0.6112], ["As", "4e", 0.5, 0.1688, 0.0772]], "relaxed_in": "r²SCAN", "starting_structure": "a calculated one, made by putting other elements into a structure from the Materials Project or the Crystallography Open Database and relaxing it with the learned potential PET-OMat"}, "ground_state": {"method": "r²SCAN", "program": "dft", "energy_above_hull_meV_per_atom": 23, "magnetic_order": "none"}, "notes_on_the_results": {"notes": ["The plasma frequency is 2.08 eV along b, 1.97 along c and 1.43 along a, with a root mean square of 1.85. On their own k-mesh, these sums have 0.60 states per eV and atom at the Fermi level.", "The resistivity times λ is 22.3 × 10⁻¹⁶ Ω m² along c, 23.6 along b and 43.4 along a, with a harmonic mean of 27.2."]}, "run_times": {"this_property": ["r²SCAN single point with band energies (9 atoms, 360 k-points, bands at 100 k-points): 30 s on 4 vCPUs (AMD EPYC).", "r²SCAN single point with band energies, 2 runs (9 atoms, 360 k-points): 18 s (bands at 273 k-points) and 20 s (bands at 320 k-points) on 16 vCPUs (AMD EPYC).", "BoltzTraP2, band interpolation and Boltzmann transport, 2 runs (9 atoms, 5 bands): 3 s (100 irreducible k-points) and 4 s (273 irreducible k-points) on 4 vCPUs (Intel Xeon).", "Together these used 13 vCPU-minutes."]}}